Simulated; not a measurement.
{"formula": "Mg3Zn9Ga2", "space_group": "Immm", "property": "optical response and colour of a metal", "method": {"name": "r²SCAN", "program": "dft", "known_error": "In our tests on 21 metals, its reflectance near 633 nm missed the measured one by 4 percentage points in the median, but by 19 to 28 in copper, TiN and AuAl₂, and in an earlier test by 38 in VN."}, "notes": ["The spectrum is that of independent particles, without local fields or spin–orbit coupling. The free electrons' damping isn't calculated, but taken as 0.1 eV. The transitions between bands are smeared by 0.1 eV, and their lifetimes, which would smooth peaks and dips, are left out.", "A reflectance is a flat surface's at normal incidence, and the colour is that of its mirror reflection in daylight. They and ε are means over polarisations. The film is free-standing and has that mean ε, and the sunlight is AM1.5G. The sphere is far smaller than the wavelength, and a value for a range is a mean over photon energy. The dip is the lowest clear local minimum from 390 to 750 nm, and its place is only rough.", "The lowest plasmon is taken as the first energy at which ε₁ rises through zero with an ε₂ under 2, or under 5 if that zero is sharp. The strongest peak of energy loss can lie far higher. Over 8 eV ε₁ often grazes zero, so the plasmon can be many eV wide, and another zero could have counted. Its energy hasn't been tested against measurement."], "values": {"unscreened_plasma_energy_of_free_electrons_eV": 7.0, "least_unscreened_plasma_energy_over_polarisations_eV": 6.36, "polarisation_of_plasmon_and_onset": "along a", "lowest_plasmon_eV": 12.49, "interband_onset_eV": null, "reflectance_percent": {"450 nm": 80, "550 nm": 80, "633 nm": 77, "650 nm": 77}, "permittivity_at_633_nm": {"ε1": -25, "ε2": 29}, "dip_in_reflectance": {"wavelength_nm": 670, "reflectance_percent": 77}, "interband_ε2": {"0.5 eV": 147, "0.75 eV": 106, "1 eV": 73, "1.25 eV": 47, "1.5 eV": 37, "2 eV": 28, "3 eV": 11, "5 eV": 2.0}, "plasmonic_quality_−ε1/ε2_at_633_nm": 0.88, "colour_CIELAB": {"L*": 91, "a*": -1, "b*": 0, "C*": 1}, "sunlight_absorbed_by_an_opaque_piece_percent": 18, "daylight_through_a_10_nm_film_percent": 12, "width_of_hyperbolic_range_eV": 0.0, "absorption_of_a_small_sphere_in_water_um2_per_um3": {"400 to 700 nm": 6.7, "700 to 1350 nm": 1.9}, "mean_interband_ε2_from_800_to_2500_nm": 77}, "structure": {"cell": {"a": 4.105, "b": 9.879, "c": 11.265}, "sites": [["Mg", "2a", 0, 0, 0], ["Mg", "4i", 0, 0, 0.2798], ["Zn", "2d", 0.5, 0, 0.5], ["Zn", "8l", 0, 0.2795, 0.1558], ["Zn", "8l", 0, 0.3746, 0.3681], ["Ga", "4h", 0, 0.1628, 0.5]], "relaxed_in": "r²SCAN", "starting_structure": "a calculated one from the Alexandria database"}, "ground_state": {"method": "r²SCAN", "program": "dft", "energy_above_hull_meV_per_atom": 72, "magnetic_order": "none"}, "notes_on_the_results": {"notes": ["The free electrons' plasma energy is 7.00 eV (7.7 along a, 6.4 along b and 6.9 along c). The plasmon is given for light polarised along a, where the crystal conducts best. With the transitions between bands, the lowest plasmon lies at 12.49 eV, where that polarisation's ε₁ rises through zero and ε₂, with the free electrons' part, is 0.49.", "For light polarised along a, the ε₂ of the transitions between bands is already over 1 at 0.3 eV, the lowest energy that is looked at, so no onset is given. A clear window, in which it stays under 1 just above the plasmon, is looked for only where the plasmon lies under 5 eV.", "At 633 nm, by axis, ε is −8.3 + 36i along a, −38 + 31i along b and −29 + 19i along c. Depending on the polarisation, it reflects 67% along a, 83% along b and 83% along c, a contrast of 16 points.", "The absorption of a small sphere of it in water has no strong, clear peak between 0.5 and 5 eV, but rises to 82 μm² per μm³ by 5 eV. The sphere's plasmon needs ε₁ near −3.5 and a small ε₂."]}, "run_times": {"this_property": ["r²SCAN single point with independent-particle optics (14 atoms, 288 k-points, 72-point k-mesh for the optics, 154 bands, k·p interpolation between the k-points): 2.1 min on 4 vCPUs (AMD EPYC)."]}}